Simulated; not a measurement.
{"formula": "ScCo5Ga7", "space_group": "Imm2", "property": "relaxed structure and formation energy", "method": {"name": "r²SCAN", "program": "dft", "known_error": "On magnetic metals in our tests, it missed measured formation enthalpies by 0.08 eV per atom and volumes by 2% on average. Its competing phases and elements may have used any of our builds. Put on one zero, their energies agreed within 0.13 meV per atom in nine of ten, but about one magnetic run in fifty ended in another state."}, "notes": ["A learned potential took the relaxation's first steps, and DFT finished it. No distortion of lower symmetry was looked for, except any that an order of spins or orbitals brings, so the crystal may be unstable against one.", "The hull is built from a list of measured and predicted phases of these elements, in the same method. Most of those were relaxed by a learned potential and then loosely by DFT, which in a few left the potential's cell as it was.", "In our tests the cohesive energies of 22 transition metals missed by 0.4 eV per atom on average, and a compound carries its elements' errors in proportion.", "The states at the Fermi level are averaged over about 0.1 eV.", "A label such as Co1 counts that element's sites, in the structure's order.", "The formation energy is relative to hcp Sc (ferromagnetic in r²SCAN, unlike the real metal; the moments lower that metal by about 40 meV per Sc atom), ferromagnetic fcc Co (lower in r²SCAN than its usual form) and α-Ga.", "Our list of phases has no other structure of this formula, so none was compared.", "r²SCAN puts the magnetic metals Cr, Fe and Co too low in energy beside many of their compounds, so one that has been made can seem unstable, most of all where that element is among its competing phases. In our tests, the formation energies of CoSb, Co₂P, Zr₂Co, HfCo₂, FeGe, FeSi and Cr₃Si lay about 0.1 to 0.2 eV per atom above measured ones, but those of Pt's alloys with Cr or Fe (CrPt₃, FePt, FePt₃ and Fe₃Pt) lay about as far below.", "r²SCAN can give a metal moments that are too large, or that the real one lacks, and can choose the wrong order."], "values": {"formation_energy_eV_per_atom": -0.266, "energy_above_hull_meV_per_atom": 44, "cohesive_energy_eV_per_atom": 3.92, "band_gap_eV": 0.0, "states_at_fermi_level_per_eV_per_atom": 0.45, "unenhanced_sommerfeld_coefficient_mJ_per_K2_per_mol_of_atoms": 1.06, "density_g_per_cm3": 7.8, "volume_Å3_per_atom": 13.56, "magnetic_order": "ferromagnetic", "kind_of_order_is_decided_in_this_method": true, "net_moment_μB_per_formula_unit": 6.27, "dimensions_of_bonding": 3, "is_polar": true, "nearest_neighbours_Å": {"Co–Co": 2.39, "Co–Ga": 2.42, "Sc–Ga": 2.79}, "neighbours": {"Sc": "10 Ga at 2.79 to 3.12 Å and 10 Co (2 at 3.10, 4 at 3.23 and 4 at 3.26 Å)", "Co1": "6 Ga (2 at 2.48, 2 at 2.54 and 2 at 2.60 Å), 4 Co at 2.54 Å and 2 Sc at 3.10 Å [distorted icosahedron]", "Co2": "3 Co (1 at 2.39, 1 at 2.50 and 1 at 2.54 Å), 7 Ga at 2.42 to 2.62 Å and 2 Sc at 3.23 and 3.26 Å [icosahedron]", "Ga1": "4 Co at 2.57 Å, 9 Ga at 2.64 to 3.12 Å and 1 Sc at 2.95 Å", "Ga2": "6 Co (2 at 2.60 and 4 at 2.61 Å), 7 Ga (1 at 2.65, 2 at 3.02 and 4 at 3.07 Å) and 1 Sc at 2.79 Å", "Ga3": "4 Co at 2.42 Å, 6 Ga (2 at 2.60, 2 at 2.64 and 2 at 2.75 Å) and 2 Sc at 3.12 Å [distorted icosahedron]", "Ga4": "5 Co (2 at 2.43, 1 at 2.48 and 2 at 2.53 Å), 5 Ga at 2.60 to 3.02 Å and 2 Sc at 2.96 Å", "Ga5": "5 Co (2 at 2.49, 1 at 2.54 and 2 at 2.62 Å), 8 Ga at 2.71 to 3.12 Å and 1 Sc at 2.94 Å"}, "lowest_mixture_of_other_formulas": [{"formula": "Sc2Co3Ga9", "space_group": "Cmcm", "share_of_atoms": 0.359, "formation_energy_eV_per_atom": -0.427, "structure_is_by_analogy": true}, {"formula": "ScCo6Ga6", "space_group": "Immm", "share_of_atoms": 0.333, "formation_energy_eV_per_atom": -0.296, "structure_is_by_analogy": true}, {"formula": "CoGa", "space_group": "Pm-3m", "share_of_atoms": 0.308, "formation_energy_eV_per_atom": -0.189, "structure_is_from": "the Materials Project"}], "energy_above_that_mixture_meV_per_atom": 44}, "structure": {"cell": {"a": 4.891, "b": 8.593, "c": 8.388}, "sites": [["Sc", "2a", 0, 0, 0], ["Co", "2b", 0, 0.5, 0.2728], ["Co", "8e", 0.2448, 0.2567, 0.7523], ["Ga", "2a", 0, 0, 0.3512], ["Ga", "2a", 0, 0, 0.6676], ["Ga", "2b", 0, 0.5, 0.7311], ["Ga", "4d", 0, 0.3068, 0.4922], ["Ga", "4d", 0, 0.3422, 0.0162]], "relaxed_in": "r²SCAN", "before_relaxation": {"source": "a calculated one from the Alexandria database", "space_group": "Imm2", "cell": {"a": 5.073, "b": 8.452, "c": 8.319}, "sites": [["Sc", "2a", 0, 0, 0], ["Co", "2b", 0, 0.5, 0.2691], ["Co", "8e", 0.2409, 0.257, 0.7538], ["Ga", "2a", 0, 0, 0.3416], ["Ga", "2a", 0, 0, 0.6733], ["Ga", "2b", 0, 0.5, 0.7358], ["Ga", "4d", 0, 0.3053, 0.4903], ["Ga", "4d", 0, 0.3356, 0.0219]]}}, "notes_on_the_results": {"notes": ["The relaxed crystal is itself among the listed phases, one from Alexandria."]}, "run_times": {"relaxation_and_ground_state": ["The learned potential PET-OMat, first guess at the structure, which DFT may not use (13 atoms): 12 s on 4 vCPUs (AMD EPYC).", "r²SCAN single point, 2 runs (13 atoms): 20 s (256 k-points, light settings) and 24 s (48 k-points, spin-polarised) on 4 vCPUs (AMD EPYC).", "r²SCAN single point, 15 runs (spin-polarised): from 15 s (13 atoms, 256 k-points, light settings) to 2.3 min (26 atoms, 128 k-points, light settings) on 16 vCPUs (AMD EPYC), summing to 13 min.", "r²SCAN relaxation, 5 runs: from 21 s (13 atoms, 256 k-points, 6 steps) to 7.5 min (26 atoms, 128 k-points, spin-polarised, 12 steps) on 16 vCPUs (AMD EPYC), summing to 10 min.", "r²SCAN single point with band energies (13 atoms, 500 k-points, bands at 228 k-points, spin-polarised): 67 s on 16 vCPUs (AMD EPYC).", "Together these used 6.7 vCPU-hours."]}}